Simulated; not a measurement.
{"formula": "PbS", "space_group": "Fm-3m", "property": "Seebeck coefficient against doping and temperature", "of": {"carriers": "holes"}, "method": {"name": "Boltzmann equation at a constant relaxation time, on r²SCAN's bands with spin–orbit coupling and without rVV10", "program": "The DFT code and BoltzTraP2 26.3.1", "known_error": "In our tests on six undoped semimetals at 300 K, it had the wrong sign in four, and missed the measured coefficients by 9 to 177 μV/K. In our tests on 18 doped crystals with gaps under 1 eV in r²SCAN, it missed 76 measured coefficients by 24 μV/K in the median, and nine in ten by under 100."}, "notes": ["BoltzTraP2 interpolated the bands from 104 k-points that symmetry leaves distinct, and misses further points near the edges by about 1 meV.", "Each mass is that of one parabolic band with as many holes and the same conductivity or Seebeck coefficient. Those are of the holes alone, and count the undoped crystal's own among them.", "While one sign of carrier conducts, the coefficient depends on how the relaxation time changes with energy, and not on its length. The second set of values has scattering in proportion to the density of states, which in doped crystals missed measurements by more, nearly always falling short, and sometimes had the wrong sign.", "Doping only moves the Fermi level in the static crystal's bands, which is crude at 10²¹ per cm³. Phonon drag and polarons are left out, and whether the crystal can be so doped or so heated isn't calculated.", "The remaining notes are on the crystal's structure and ground state.", "The ground state's two gaps alone don't show whether spin–orbit coupling has inverted the bands.", "Without spin–orbit coupling, the gap in r²SCAN+rVV10 of a compound of Pb, Bi or Po can be far wider than the real one, as it is in PbTe and Bi₂Te₃.", "With spin–orbit coupling a gap in r²SCAN+rVV10 is usually too narrow, unless the bands are inverted, so it needn't be nearer the real one than the gap without."], "caution": "Some of these results are doubtful; see the notes after them.", "values": {"net_doping_per_cm3": [1e+18, 1e+19, 1e+20, 1e+21], "seebeck_coefficient_microvolt_per_K": {"300 K": [266, 131, 55, null], "600 K": [58, 201, 114, null], "900 K": [16, 120, 173, 113]}, "seebeck_coefficient_with_scattering_by_density_of_states_microvolt_per_K": {"300 K": [185, 56, 6, null], "600 K": [32, 101, 22, null], "900 K": [1, 44, 45, 2]}, "conductivity_over_relaxation_time_1e18_per_ohm_m_s": {"300 K": [0.3, 2.4, 14, null], "600 K": [0.93, 2.1, 13, null], "900 K": [2.7, 3.0, 12, 83]}, "undoped_seebeck_coefficient_microvolt_per_K": {"300 K": 5, "600 K": 3, "900 K": 3}, "undoped_seebeck_coefficient_with_scattering_by_density_of_states_microvolt_per_K": {"300 K": 8, "600 K": 3, "900 K": -4}, "undoped_conductivity_over_relaxation_time_1e18_per_ohm_m_s": {"300 K": 0.089, "600 K": 0.91, "900 K": 2.7}, "undoped_carriers_of_each_sign_per_cm3": {"300 K": 1.5e+17, "600 K": 2.3e+18, "900 K": 8.7e+18}, "fermi_level_below_the_valence_band_top_eV": {"300 K": [-0.02, 0.07, 0.23, null], "600 K": [-0.06, 0.02, 0.2, null], "900 K": [-0.07, -0.03, 0.16, 0.48]}, "conductivity_mass_in_electron_masses": {"300 K": [0.097, 0.12, 0.2, null], "600 K": [0.14, 0.15, 0.21, null], "900 K": [0.19, 0.19, 0.23, 0.34]}, "seebeck_mass_in_electron_masses": {"300 K": [0.2, 0.24, 0.4, null], "600 K": [0.28, 0.3, 0.46, null], "900 K": [0.41, 0.42, 0.57, 1.4]}, "highest_power_factor_over_relaxation_time_1e10_W_per_m_K2_s": {"300 K": 14, "600 K": 57, "900 K": 110}, "doping_at_that_power_factor_per_cm3": {"300 K": 8e+20, "600 K": 9e+20, "900 K": 1e+21}, "seebeck_coefficient_at_that_power_factor_microvolt_per_K": {"300 K": 44, "600 K": 84, "900 K": 113}, "with_a_coefficient_of_at_least_100_microvolt_per_K": {"highest_power_factor_over_relaxation_time_1e10_W_per_m_K2_s": {"300 K": 4.2, "600 K": 20}, "doping_at_that_power_factor_per_cm3": {"300 K": 2e+19, "600 K": 2e+20}, "seebeck_coefficient_at_that_power_factor_microvolt_per_K": {"300 K": 100, "600 K": 101}}, "gap_of_these_bands_eV": 0.14}, "structure": {"cell": {"a": 5.941}, "sites": [["Pb", "4a", 0, 0, 0], ["S", "4b", 0.5, 0.5, 0.5]], "relaxed_in": "r²SCAN+rVV10", "starting_structure": "a measured one from the Crystallography Open Database"}, "ground_state": {"method": "r²SCAN+rVV10", "program": "dft", "energy_above_hull_meV_per_atom": 0, "magnetic_order": "none"}, "notes_on_the_results": {"notes": ["The undoped crystal's own electrons and holes change the coefficient by 10 μV/K or more up to 10¹⁸ per cm³ at 300 K, up to 10¹⁹ at 600 K and up to 10¹⁹ at 900 K, and the second set's often at heavier doping and lower temperature too. Those values hang on the gap, and on giving electrons and holes the same relaxation time. r²SCAN usually makes a gap too narrow. HSE06 gives these bands a gap of 0.29 eV.", "The bands have a gap of 0.14 eV, against a gap of 0.63 eV without spin–orbit coupling. A narrow gap or an overlap can change much with the method, and these results with it.", "Within 0.3 eV of their top, the valence bands have maxima at L (4 valleys). Valleys with a barrier of under 15 meV between them count as one.", "The undoped values hang on the gap, and the coefficient above all on the assumption that electrons and holes have the same relaxation time. At 900 K the two sets disagree even in its sign, so the bands alone don't settle it.", "A null Seebeck coefficient at one doping is where the Fermi level would lie over 0.5 eV beyond the gap, which wasn't calculated.", "The highest power factor is sought among the dopings of 10¹⁷ to 10²¹ per cm³ that give the coefficient the carriers' own sign, and leave the Fermi level within 0.5 eV of the gap. At 300, 600 and 900 K it is still rising at one of those limits. At 300 and 600 K its coefficient is under 100 μV/K in size, so the carriers' own conduction of heat would leave a poor thermoelectric."]}, "run_times": {"this_property": ["r²SCAN single point, 2 runs (2 atoms): 1 s (9×9×9 k-mesh) and 2 s (6×6×6 k-mesh) on 4 vCPUs (Intel Xeon).", "r²SCAN single point with band energies, 2 runs (2 atoms, 432 k-points): 1 s (bands at 12 k-points) and 5 s (bands at 97 k-points) on 4 vCPUs (Intel Xeon).", "r²SCAN+SOC single point with band energies, 4 runs (2 atoms, 7×7×7 k-mesh): from 4 s (bands at 8 k-points) to 9 s (bands at 35 k-points) on 4 vCPUs, summing to 28 s.", "BoltzTraP2, band interpolation and Boltzmann transport (2 atoms, 2 bands, 104 irreducible k-points): 12 s on 4 vCPUs (AMD EPYC).", "BoltzTraP2, band interpolation and search for valleys (2 atoms, 2 bands, 104 irreducible k-points): 11 s on 4 vCPUs (AMD EPYC).", "Together these used 4.0 vCPU-minutes."]}}